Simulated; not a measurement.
{"formula": "Sr2MgUO6", "space_group": "P2_1/c", "property": "point defect", "of": {"defect": "Sr vacancy"}, "method": {"name": "HSE06 supercell at one k-point, with the atoms held where r²SCAN left them after a search in PBEsol, and corrected for its size", "program": "VASP 6.6.1, with our DFT code for the band gap and the permittivities, and pydefect 0.10.1 for the correction", "known_error": "This sort of defect wasn't checked systematically, but donors' levels deeper than 0.1 eV were 0.3 eV from measured ones on average, and anion vacancies' 0.5 eV; it binds localised holes less deeply than our study in r²SCAN, by up to 2 eV in the widest gaps."}, "notes": ["Charges from +4 to −2 were calculated, in a supercell of 80 atoms whose images lie 11.6 Å apart. There, at one mean-value k-point, away from Γ, VASP relaxed 63 defect structures with PBEsol, and then, with r²SCAN, the best at each charge that the defect held. A relaxation stops, often at its first step in the second functional, once it is predicted to gain under 4 meV more in the first or 8 meV in the second, and that gain is counted. One that runs out of steps may have up to 50 meV left. The size correction (after Kumagai and Oba) uses a static permittivity of 13.3 to 14.7 by axis.", "At a charge of 0 or above, the vacancy's holes can bond the anions around it in many ways. So further starting structures brought those anions together, or moved one towards the empty site. The most promising new structures, if any, were also relaxed in r²SCAN, and count where it finds them clearly lower. A still lower one isn't ruled out. Much of the conduction-band bottom lies on U, whose 5f levels r²SCAN misplaces, so the defect's levels are less sure than usual.", "Only the nearest neighbours are listed, so longer bonds may be left out.", "The remaining notes are on the crystal's structure and ground state.", "Where empty 5f levels set the gap, that in r²SCAN can be far narrower than a hybrid functional's, and we haven't tested it against measurement.", "With spin–orbit coupling a gap in r²SCAN is usually too narrow, so it needn't be nearer the real one than the gap without."], "caution": "Some of these results are doubtful; see the notes after them.", "values": {"host_band_gap_eV": 4.04, "stable_charges": null, "transition_levels": [{"charges": "+3/+1", "above_valence_band_eV": null, "below_conduction_band_eV": null}, {"charges": "+1/-2", "above_valence_band_eV": 1.15, "below_conduction_band_eV": 2.88}]}, "structure": {"cell": {"a": 5.789, "b": 5.823, "c": 10.009, "beta": 125.16}, "sites": [["Sr", "4e", 0.2412, 0.0332, 0.7487], ["Mg", "2a", 0, 0, 0], ["U", "2d", 0.5, 0, 0.5], ["O", "4e", 0.1779, 0.2122, 0.462], ["O", "4e", 0.2468, 0.7167, 0.4592], ["O", "4e", 0.3268, 0.0186, 0.2518]], "relaxed_in": "r²SCAN", "starting_structure": "a calculated one from the Materials Project"}, "ground_state": {"method": "r²SCAN", "program": "our DFT code", "energy_above_hull_meV_per_atom": 9, "magnetic_order": "none"}, "notes_on_the_results": {"notes": ["VASP then ran HSE06 on six of the defect's structures and on the perfect cell, with the atoms held. Those are the states that were stable in r²SCAN or might become so, and the hybrid hasn't tested any other charge. The valence-band top is the perfect cell's highest level, moved by r²SCAN's step from its k-point to the true top, and the gap of 4.0 eV is HSE06's by our DFT code. These values leave out spin–orbit coupling, which narrows the ground state's gap by 0.29 eV.", "The study in r²SCAN has these doubts. The closed shell at a charge of +2 came out unstable beside a stable open one, from whose structure it wasn't started. So a lower form or spin of it may have been missed, and its energy and levels aren't settled. By this method a hole also traps itself in the perfect crystal, by 0.44 eV, so no more than the rest of its depth binds it to the defect. The hybrid ran only on its structures, so a level beside a charge of +2 isn't settled here either.", "As the Fermi level rises through the gap, the defect's charge seems to go from +3 to +1, then −2. (+3/+1) isn't settled, and came out 0.46 eV above the valence-band top and 3.57 eV below the conduction-band bottom. It takes more than one electron at once (negative U), and there the charge +2 lies 0.39 eV higher. (+1/−2) lies 1.15 eV above the valence-band top and 2.88 eV below the conduction-band bottom. It takes more than one electron at once (negative U), and there the charge 0 lies 0.04 eV higher and −1 lies 0.24 eV higher.", "Counting from the valence-band top, the study from r²SCAN's energies, in the same gap, has (+3/+1) at 0.42 eV; (+1/−1) at 1.07 eV; (−1/−2) at 1.07 eV. That study's energy at a charge of −1 isn't plain r²SCAN's, whose self-interaction tends to spread a carrier. The trapped hole's energy is taken from its orbital, as calculated in the same structure without that carrier. Not all of that study's levels are settled.", "At a charge of −2, its 8 nearest O (at first 2.52 to 2.91 Å away) move about 0.2 Å outwards. At a charge of +1, with one unpaired electron and 90% of the atoms' spin on two O, one O atom nearby moves 1.2 Å, and then has 1 O at 1.35 Å, while one other O atom moves 1.0 Å. At a charge of +3, with one unpaired electron and 91% of the atoms' spin on two O, one O atom nearby moves 1.1 Å, and then has 1 O at 1.34 Å, while 2 other O atoms move 1.0 to 1.1 Å, and 4 atoms have between them formed 2 O–O bonds of 1.34 to 1.48 Å.", "At a charge of +1, HSE06 leaves a force of 1.4 eV/Å, net of any in the perfect cell, on an atom, so that state might gain up to some tenths of an eV by relaxing. With self-interaction taken out, the study in r²SCAN traps a hole 1.07 eV from the valence-band top, at a charge of −1. Methods can differ by half an eV or more on such a carrier, even on one structure.", "HSE06 often makes so wide a gap too narrow, by a few tenths of an eV or, in the widest, by over 2 eV, so levels may lie further from one edge or both than is given, and one just inside the true gap may be missed."]}, "run_times": {"this_property": ["Our DFT code, r²SCAN single point (20 atoms, 36 k-points): 13 s on 4 vCPUs (AMD EPYC).", "Our DFT code, HSE06 single point with band energies (20 atoms, 36 k-points, bands at 5 k-points): 2.4 min on 16 vCPUs (AMD EPYC).", "Our DFT code, r²SCAN single point with band energies (20 atoms, 64 k-points, bands at 4 k-points): 20 s on 4 vCPUs (Intel Xeon 6975P-C).", "Our DFT code, r²SCAN DFPT Γ-point phonons, permittivity and Born charges with their ground state (20 atoms, 60 k-points, 96-point k-mesh for the field's response in a reduced basis): 82 min on 4 vCPUs (Intel Xeon Platinum 8259CL).", "pydefect, finite-size charge corrections, 63 runs: 2 to 3 s each on 4 vCPUs, summing to 2.5 min.", "Its runs, timed or not, include those on the perfect crystal, and the semilocal search for the defect's structures."]}}